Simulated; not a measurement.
{"conductor": "Mo (bcc)", "grain_boundary": "asymmetric 33.6° boundary (-2 -13 5)/(-3 -3 2) (Σ33)", "guest": "O", "series": ["One O atom in each repeat of the asymmetric 33.6° boundary (-2 -13 5)/(-3 -3 2) (Σ33) of Mo (bcc)"], "method_of_the_energies": "Plane-wave PAW DFT in our DFT code, at 0 K, without vibrations or spin–orbit coupling. The periodic cell has 282 atoms, and two boundaries about 16 Å apart, which an inversion makes alike. r²SCAN relaxed its atoms (to 0.015 eV/Å, on a coarser mesh, and without the program's test for saddles) and its third vector. The energies are single points on a mesh of 16 k-points in the whole zone, in a single layer along the normal, with a Gaussian smearing of 0.15 eV extrapolated to none, and with the search for lower electronic states on. Those in PBEsol and RPBE are on r²SCAN's structures, scaled evenly to each method's own bulk volume. The plane waves fade out smoothly around 540 eV in r²SCAN, 510 eV in PBEsol and 510 eV in RPBE. The segregation energy is the cost of moving the guest to the boundary from the perfect crystal, so a negative one favours the boundary. In the perfect crystal the guest has the lowest of 3 forms that r²SCAN relaxed, in holes that a learned potential proposed or in an atom's place. That cell is fixed, and has 144 sites and 64 k-points. Any of the host's atoms that are gained or lost count at the bulk's energy. The clean boundary has the same cutoffs and k-points.", "method_of_the_resistance": "Landauer transmission at zero bias between two semi-infinite perfect crystals, from plane-wave PAW DFT in our DFT code, in r²SCAN, PBEsol and LAK (the meta-GGA of Lebeda, Aschebrock and Kümmel), all on one structure. The junction's potential comes from a slab of 407 atoms, with about 15 Å or more of each crystal, k-points that span 38 Å or more, a Gaussian smearing of 0.1 eV and no search for lower electronic states. Each crystal's potential comes from a bulk run of its own. The plane waves fade out smoothly around 540 eV in r²SCAN, 510 eV in PBEsol and 570 eV in LAK. The conductance per area, G, is averaged over the electrons' energies at 300 K, with the atoms at rest, and is summed over 42 inequivalent k-points in r²SCAN, on a fixed mesh of 10×8. With G₁ and G₂ the perfect crystals' ballistic conductances, the specific resistance is 1/G − (1/G₁ + 1/G₂)/2, a formula that takes the arriving electrons' directions to be randomised. 1 fΩ m² is 10⁻¹⁵ Ω m². The junction is one boundary of the periodic cell, cut midway to the next on each side, and not relaxed again. The program's second, refined self-consistent run was left out.", "structure_found_by": "The clean boundary is the lowest that r²SCAN relaxed after a search on learned potentials. The learned potential PET-MAD relaxed one O atom in each of 231 of the boundary's holes, which gave 90 unlike sites that lie within 4 Å of its plane and beside a disturbed atom. This series takes that potential's three lowest, and others spread evenly over its ranks. This one was number 8 from the lowest, and r²SCAN relaxed it, with no annealing. The guests repeat with the cell.", "tests": "For three lone O and C atoms at such boundaries in Ru and Cu, finer meshes at the boundary changed the segregation energy by at most 0.025 eV (2.5%). A finer sum over k-points, with 15 Å of each crystal in place of 11, changed the added resistance by at most 3% of itself. Thicker grains weren't tested with a guest. Without one, grains about 1.7 times as thick changed the resistance by 7% in MoSi2, by 4% in Cu and by under 2% in seven other conductors. On 15 ordered grain boundaries in 11 conductors, 25 Å of each crystal in the slab changed the resistance by at most 0.5%. As a second code, SIESTA with TBtrans repeated 21 of our smaller general boundaries and faults in PBEsol, on the same structures and by the same formula. Of those, 9 had guests, and all were drawn at random. Our DFT code's whole resistance differed from SIESTA's by a median 0.9%, and by at most 19%.", "lab_check": "We found no usable measurement of what a known amount of an impurity adds to a boundary's resistance. On elemental metals' clean boundaries this method missed its lab check, as in earlier studies, since real polycrystals resisted up to several times as much. These energies haven't been compared with measurements.", "geometry": {"chosen": "At random, from the boundaries with unlike planes on the two sides that fit a small periodic cell, are turned by over 15° and lie over 10° from a symmetric one, leaving out those near Σ3 to Σ11. It stands for a general boundary, but isn't a draw from a real film's.", "lower grain": {"plane": "(-2 -13 5)", "along_x": "[-1 -1 -3]"}, "upper grain": {"plane": "(-3 -3 2)", "along_x": "[-1 -1 -3]"}, "disorientation_deg": 33.6, "that_smallest_equivalent_rotation's_axis_from_the_boundary's_normal_deg": 90, "sigma": 33, "largest_strain_of_either_grain_in_the_plane_percent": 0.0, "r²SCAN_lattice_constants_A": [3.151, 3.151, 3.151]}, "guests_per_nm2": 0.72, "segregation_energy_eV": {"r²SCAN": -1.96, "PBEsol": -1.85, "RPBE": -1.83}, "resistance": {"r²SCAN": {"specific_resistance_fOhm_m2": 0.887, "conductance_per_fOhm_m2": 0.5846, "perfect_crystal's_ballistic_conductance_per_fOhm_m2": {"lower grain": 1.22, "upper grain": 1.21}, "percent_of_channels_reflected": {"lower grain": 52.2, "upper grain": 51.5}, "percent_that_must_reflect_for_want_of_a_channel_at_the_same_wavevector_of_this_cell": {"lower grain": 6.0, "upper grain": 4.0}, "change_in_the_resistance_on_every_other_k_point_percent": 1.5}, "PBEsol": {"specific_resistance_fOhm_m2": 0.859, "conductance_per_fOhm_m2": 0.6039, "perfect_crystal's_ballistic_conductance_per_fOhm_m2": {"lower grain": 1.27, "upper grain": 1.24}, "percent_of_channels_reflected": {"lower grain": 52.3, "upper grain": 51.5}, "percent_that_must_reflect_for_want_of_a_channel_at_the_same_wavevector_of_this_cell": {"lower grain": 5.0, "upper grain": 4.0}, "change_in_the_resistance_on_every_other_k_point_percent": 1.5}, "LAK": {"specific_resistance_fOhm_m2": 0.936, "conductance_per_fOhm_m2": 0.5591, "perfect_crystal's_ballistic_conductance_per_fOhm_m2": {"lower grain": 1.18, "upper grain": 1.17}, "percent_of_channels_reflected": {"lower grain": 52.6, "upper grain": 52.1}, "percent_that_must_reflect_for_want_of_a_channel_at_the_same_wavevector_of_this_cell": {"lower grain": 6.0, "upper grain": 5.0}, "change_in_the_resistance_on_every_other_k_point_percent": 0.9}}, "its_range_across_methods_as_percent_of_their_mean": 8.6, "resistivity_that_one_such_boundary_across_a_line_every_10_nm_would_add_uOhm_cm": {"r²SCAN": 8.87, "PBEsol": 8.59, "LAK": 9.36}, "the_clean_boundary": {"r²SCAN_energy_J_m2": 2.08, "specific_resistance_fOhm_m2": {"r²SCAN": 0.838, "PBEsol": 0.813, "LAK": 0.886}}, "added_resistance": {"fOhm_m2": {"r²SCAN": 0.049, "PBEsol": 0.046, "LAK": 0.049}, "as_percent_of_the_clean": {"r²SCAN": 5.8, "PBEsol": 5.6, "LAK": 5.6}, "agreement": "Every method has the resistance rise.", "fOhm_m2_on_every_other_k_point": {"r²SCAN": 0.051, "PBEsol": 0.049, "LAK": 0.048}}, "the_boundary": {"about": "In r²SCAN, against the perfect crystal with as many atoms. An atom is disturbed if its dozen or so nearest neighbours lie, as a root mean square, over 0.27 Å from their places on either side. Those counts, the distances and the holes are of the host's atoms alone. A guest's neighbours reach to 1.25 times its shortest bond to another element, allowing for the atoms' sizes.", "guests": [{"height_over_the_boundary's_plane_A": 0.1, "neighbours_A": [["Mo", 2.03], ["Mo", 2.07], ["Mo", 2.12], ["Mo", 2.15], ["Mo", 2.38], ["Mo", 2.48]], "Voronoi_volume_A3": 11.5, "Bader_charge_e": -1.25}], "the_guest_in_the_bulk": {"sort": "an added atom", "neighbours_A": [["Mo", 1.94], ["Mo", 1.94], ["Mo", 2.12], ["Mo", 2.2], ["Mo", 2.28], ["Mo", 2.42]], "Voronoi_volume_A3": 9.8, "Bader_charge_e": -1.28}, "farthest_that_a_host_atom_moved_A": 0.52, "with_the_guests": {"repeat's_area_A2": 139.7, "excess_volume_A3_per_A2": 0.29, "disturbed_atoms_per_nm2": 32.2, "thickness_of_their_layer_A": 5.4, "change_in_pairs_within_3.8_A_per_nm2": {"Mo–Mo": -10.7}, "shortest_distances_A": {"Mo–Mo": {"here": 2.46, "in_the_bulk": 2.73}}, "roomiest_hole's_distance_to_its_atoms_A": {"here": 2.23, "in_the_bulk": 1.76}}, "clean": {"repeat's_area_A2": 139.7, "excess_volume_A3_per_A2": 0.24, "disturbed_atoms_per_nm2": 31.5, "thickness_of_their_layer_A": 5.3, "change_in_pairs_within_3.8_A_per_nm2": {"Mo–Mo": -8.6}, "shortest_distances_A": {"Mo–Mo": {"here": 2.5, "in_the_bulk": 2.73}}, "roomiest_hole's_distance_to_its_atoms_A": {"here": 2.09, "in_the_bulk": 1.76}}}, "structure": {"repeat_in_the_plane_A": [[10.4499, 0.0, 0.0], [0.0, 13.3676, 0.0]], "lower_crystal": {"fills_the_heights_below_A": 0.0, "vectors_A": [[-5.225, 0.0, 0.0], [0.0, -13.3676, 0.0], [0.475, 5.1985, 0.2239]], "atoms_A": [["Mo", 7.6, 4.085, -0.112]]}, "atoms_between_A": [["Mo", 2.849, 9.282, 0.101], ["Mo", 8.072, 9.282, 0.105], ["Mo", 3.328, 1.113, 0.338], ["Mo", 8.552, 1.114, 0.346], ["Mo", 3.8, 6.314, 0.563], ["Mo", 9.025, 6.313, 0.566], ["Mo", 4.271, 11.509, 0.775], ["Mo", 9.496, 11.51, 0.777], ["Mo", 4.751, 3.343, 1.015], ["Mo", 9.978, 3.344, 1.018], ["Mo", 5.227, 8.539, 1.223], ["Mo", 0.001, 8.539, 1.223], ["Mo", 0.475, 0.372, 1.453], ["Mo", 5.699, 0.371, 1.456], ["Mo", 0.957, 5.571, 1.685], ["Mo", 6.18, 5.569, 1.687], ["Mo", 1.421, 10.768, 1.904], ["Mo", 6.649, 10.77, 1.909], ["Mo", 1.897, 2.604, 2.134], ["Mo", 7.128, 2.607, 2.143], ["Mo", 2.378, 7.797, 2.344], ["Mo", 7.604, 7.798, 2.346], ["Mo", 2.849, 12.997, 2.565], ["Mo", 8.077, 13.003, 2.585], ["Mo", 3.334, 4.829, 2.805], ["Mo", 8.56, 4.828, 2.805], ["Mo", 3.795, 10.024, 3.009], ["Mo", 9.017, 10.029, 3.012], ["Mo", 4.273, 1.861, 3.262], ["Mo", 9.493, 1.862, 3.269], ["Mo", 9.973, 7.052, 3.475], ["Mo", 4.752, 7.051, 3.475], ["Mo", -0.01, 12.249, 3.676], ["Mo", 5.215, 12.247, 3.682], ["Mo", 0.486, 4.092, 3.944], ["Mo", 5.719, 4.085, 3.947], ["Mo", 0.945, 9.274, 4.128], ["Mo", 6.174, 9.275, 4.13], ["Mo", 1.416, 1.114, 4.346], ["Mo", 6.637, 1.107, 4.355], ["Mo", 7.126, 6.289, 4.587], ["Mo", 1.902, 6.298, 4.587], ["Mo", 2.362, 11.5, 4.818], ["Mo", 7.591, 11.51, 4.834], ["Mo", 2.861, 3.366, 5.044], ["Mo", 8.079, 3.347, 5.081], ["Mo", 3.326, 8.54, 5.244], ["Mo", 8.551, 8.546, 5.247], ["Mo", 3.787, 0.361, 5.459], ["Mo", 9.015, 0.391, 5.518], ["Mo", 9.508, 5.544, 5.707], ["Mo", 4.289, 5.544, 5.711], ["Mo", 9.921, 10.744, 5.903], ["Mo", 4.705, 10.742, 5.905], ["Mo", 5.203, 2.631, 6.17], ["Mo", 0.012, 2.641, 6.173], ["Mo", 0.473, 7.826, 6.369], ["Mo", 5.701, 7.822, 6.377], ["Mo", 0.941, 12.976, 6.516], ["Mo", 6.146, 12.977, 6.557], ["Mo", 1.487, 4.818, 6.911], ["Mo", 6.697, 4.799, 6.928], ["Mo", 1.878, 9.964, 7.035], ["Mo", 7.107, 9.975, 7.046], ["Mo", 7.585, 1.901, 7.194], ["Mo", 2.374, 1.954, 7.199], ["Mo", 8.087, 7.097, 7.377], ["Mo", 2.864, 7.099, 7.382], ["Mo", 3.223, 12.33, 7.738], ["Mo", 8.482, 12.387, 7.763], ["Mo", 9.074, 4.073, 8.08], ["Mo", 3.821, 4.091, 8.111], ["Mo", 4.225, 9.149, 8.274], ["Mo", 4.801, 1.018, 8.283], ["Mo", 9.434, 9.14, 8.284], ["Mo", 10.421, 1.097, 8.394], ["Mo", 0.089, 6.323, 8.454], ["Mo", 5.316, 6.309, 8.462], ["Mo", 0.296, 11.441, 8.611], ["Mo", 5.536, 11.427, 8.663], ["O", 6.395, 1.681, 9.358], ["Mo", 8.436, 1.816, 9.665], ["Mo", 2.646, 6.101, 9.675], ["Mo", 7.877, 6.131, 9.691], ["Mo", 2.679, 1.766, 9.726], ["Mo", 7.992, 10.758, 9.756], ["Mo", 2.774, 10.71, 9.759], ["Mo", 6.609, 8.496, 9.993], ["Mo", 1.379, 8.471, 10.011], ["Mo", 1.245, 3.91, 10.069], ["Mo", 6.632, 3.914, 10.139], ["Mo", 6.703, 13.123, 10.254], ["Mo", 1.481, 12.916, 10.396], ["Mo", 5.091, 6.161, 10.983], ["Mo", 10.311, 6.177, 10.985], ["Mo", 5.073, 1.816, 11.012], ["Mo", 10.39, 10.603, 11.023], ["Mo", 5.163, 10.608, 11.027], ["Mo", 0.04, 1.738, 11.111], ["Mo", 3.714, 8.377, 11.513], ["Mo", 8.938, 8.401, 11.514], ["Mo", 3.684, 3.949, 11.557], ["Mo", 3.813, 12.902, 11.566], ["Mo", 9.033, 12.896, 11.574], ["Mo", 8.919, 3.951, 11.589], ["Mo", 2.253, 6.196, 12.257], ["Mo", 7.481, 6.205, 12.26], ["Mo", 7.529, 10.664, 12.305], ["Mo", 2.317, 10.627, 12.327], ["Mo", 2.323, 1.756, 12.351], ["Mo", 7.56, 1.745, 12.353], ["Mo", 6.096, 8.409, 12.89], ["Mo", 0.873, 8.404, 12.9], ["Mo", 6.101, 3.971, 12.917], ["Mo", 6.131, 12.901, 12.923], ["Mo", 0.878, 3.986, 12.944], ["Mo", 0.913, 12.853, 12.997], ["Mo", 4.655, 6.189, 13.596], ["Mo", 9.875, 6.198, 13.606], ["Mo", 4.683, 10.642, 13.631], ["Mo", 9.903, 10.632, 13.634], ["Mo", 4.686, 1.752, 13.64], ["Mo", 9.904, 1.741, 13.676], ["Mo", 8.471, 8.42, 14.257], ["Mo", 3.252, 8.41, 14.258], ["Mo", 3.256, 3.98, 14.274], ["Mo", 8.473, 3.982, 14.281], ["Mo", 8.501, 12.869, 14.292], ["Mo", 3.286, 12.875, 14.291], ["Mo", 1.813, 6.204, 14.943], ["Mo", 7.039, 6.202, 14.945], ["Mo", 7.057, 10.641, 14.955], ["Mo", 1.835, 10.632, 14.968], ["Mo", 7.052, 1.736, 14.973], ["Mo", 1.834, 1.734, 14.981], ["Mo", 5.626, 8.421, 15.616], ["Mo", 5.635, 3.969, 15.62], ["Mo", 0.398, 8.418, 15.622], ["Mo", 0.404, 3.97, 15.623], ["Mo", 5.651, 12.868, 15.642], ["Mo", 0.424, 12.864, 15.65]], "upper_crystal": {"fills_the_heights_above_A": 15.969, "vectors_A": [[0.0, -4.4559, 0.0], [5.225, 0.0, 0.0], [-1.425, 2.2279, 0.6717]], "atoms_A": [["Mo", 10.854, 12.876, 15.633]]}}, "run_times": ["relaxations of the guest in the boundary's holes, on the learned potential PET-MAD (282 atoms): 1,142 s on 32 vCPUs (AMD EPYC).", "r²SCAN relaxation of the boundary with its guest, in our DFT code (282 atoms): 24 s on one H200.", "r²SCAN single points of the grains' perfect crystals, in our DFT code, 2 runs (1 atoms): 9 to 13 s each on one H200.", "r²SCAN relaxation of the clean boundary, in our DFT code (280 atoms): 13 s on one H200.", "relaxations of the guest in the perfect crystal's holes, on the learned potential PET-MAD (145 atoms): 72 s on 32 vCPUs (AMD EPYC).", "r²SCAN relaxation of the guest in the perfect crystal, in our DFT code, 3 runs (144 to 145 atoms): 22 to 33 s each on one H200.", "r²SCAN single point of the perfect supercell, in our DFT code, 2 runs (144 atoms): 8 to 79 s each on one H200.", "r²SCAN single point of the guest in the perfect crystal, in our DFT code (145 atoms): 90 s on one H200.", "PBEsol relaxation of the bulk, in our DFT code (1 atoms): 7 s on 16 vCPUs (AMD EPYC).", "PBEsol single point of the guest in the perfect crystal, in our DFT code (145 atoms): 57 s on one H200.", "PBEsol single point of the perfect supercell, in our DFT code (144 atoms): 38 s on one H200.", "RPBE relaxation of the bulk, in our DFT code (1 atoms): 9 s on 16 vCPUs (AMD EPYC).", "RPBE single point of the guest in the perfect crystal, in our DFT code (145 atoms): 58 s on one H200.", "RPBE single point of the perfect supercell, in our DFT code (144 atoms): 38 s on one H200.", "r²SCAN single point of the bicrystal with its guests, in our DFT code (282 atoms): 162 s on one H200.", "PBEsol single point of the bicrystal with its guests, in our DFT code (282 atoms): 89 s on one H200.", "PBEsol single points of the grains' perfect crystals, in our DFT code (1 atoms): 11 s on one H200.", "RPBE single point of the bicrystal with its guests, in our DFT code (282 atoms): 88 s on one H200.", "RPBE single points of the grains' perfect crystals, in our DFT code (1 atoms): 14 s on one H200.", "r²SCAN single point of the bicrystal, in our DFT code (280 atoms): 155 s on one H200.", "PBEsol single point of the bicrystal, in our DFT code (280 atoms): 84 s on one H200.", "RPBE single point of the bicrystal, in our DFT code (280 atoms): 87 s on one H200.", "r²SCAN transmission in our DFT code, 2 runs (406 to 407 atoms): 482 to 489 s each on one H200.", "PBEsol transmission in our DFT code, 2 runs (406 to 407 atoms): 444 to 447 s each on one H200.", "LAK transmission in our DFT code, 2 runs (406 to 407 atoms): 503 to 528 s each on one H200.", "r²SCAN relaxation of the boundary with its guests taken out again, in our DFT code (280 atoms): 22 s on one H200."]}